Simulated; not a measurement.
{"formula": "NdCuS2", "space_group": "P2_1/c", "property": "point defect", "of": {"defect": "Mg on Nd's site"}, "method": {"name": "r²SCAN supercell at one k-point, searched from several starting structures in PBEsol, corrected for its size, and set against HSE06's band edges", "program": "VASP 6.6.1, with our DFT code for the band edges and the permittivity, and pydefect 0.10.1 for the correction", "known_error": "Twenty-four acceptors' levels were 0.26 eV from measured ones on average, and mostly too deep; formation energies were 0.5 eV off for Schottky and Frenkel pairs, nearly all in halides, and a like calculation of neutral oxygen vacancies was 0.8 eV off."}, "notes": ["Charges from +1 to −1 were calculated, in a supercell of 48 atoms whose images lie 9.7 Å apart. There, at one mean-value k-point, away from Γ, VASP relaxed ten defect structures with PBEsol, and then, with r²SCAN, the best at each charge that the defect held. A relaxation stops, often at its first step in the second functional, once it is predicted to gain under 4 meV more in the first or 8 meV in the second, and that gain is counted. One that runs out of steps may have up to 50 meV left. The size correction (after Kumagai and Oba) uses a static permittivity of 16.0 to 19.3 by axis.", "Aligned by the mean electrostatic potential, HSE06's valence-band top lies 0.58 eV below r²SCAN's, and its conduction-band bottom 0.10 eV above r²SCAN's, whose gap is 1.39 eV with the supercell's settings. The 4f electrons of Nd are held in the core, so any band edge, level or trapping that they would bring is left out. Unless it is said below, a deep level stays put while those edges move, so its depth changes by that edge's shift.", "The remaining notes are on the crystal's structure and ground state.", "Nd is calculated as trivalent, with its 4f electrons held in the core, so their moment and levels are left out. Its PAW file is pslibrary's, regenerated with an added f projector that was set by agreement with VASP.", "r²SCAN puts Cu's and Ag's filled d levels too high, so such a compound's gap is typically 0.6 to 1.1 eV too narrow, and can close."], "caution": "Some of these results are doubtful; see the notes after them.", "values": {"host_band_gap_eV": 2.07, "stable_charges": [1, -1], "transition_levels": [{"charges": "+1/-1", "above_valence_band_eV": 0.17, "below_conduction_band_eV": 1.89}], "formation_energy_with_fermi_level_at_valence_band_top_eV": {"+1": 1.49, "-1": 1.83}, "formation_energy_with_fermi_level_in_mid_gap_eV": 0.8, "growth_for_these_energies": {"favours_the_defect": "most", "chemical_potentials_from_elements_at_0_K_eV": {"Mg": -3.13, "Nd": -5.65}, "in_equilibrium_with": ["solid CuS from the Materials Project", "solid MgS from the Materials Project"]}}, "structure": {"cell": {"a": 6.522, "b": 7.19, "c": 6.863, "beta": 97.74}, "sites": [["Nd", "4e", 0.191, 0.0514, 0.3013], ["Cu", "4e", 0.4232, 0.6594, 0.4465], ["S", "4e", 0.0861, 0.7256, 0.4983], ["S", "4e", 0.4128, 0.1154, 0.7239]], "relaxed_in": "r²SCAN", "starting_structure": "a measured one from the Crystallography Open Database"}, "ground_state": {"method": "r²SCAN", "program": "our DFT code", "energy_above_hull_meV_per_atom": 0, "magnetic_order_without_4f_moments": "none"}, "notes_on_the_results": {"notes": ["The level (+1/−1) takes more than one electron at once (negative U), and there the charge 0 lies 0.15 eV higher by a hydrogen-like estimate.", "At a charge of −1, it has 6 S at 2.57 to 2.87 Å and 3 Cu at 3.28 to 3.33 Å, where Nd had 7 S at 2.83 to 3.10 Å and 3 Cu at 3.29 to 3.39 Å (of which 1 S is now 3.44 Å away), and lies 0.3 Å off the site. At a charge of +1, it has 5 S at 2.46 to 3.01 Å and 1 Cu at 3.38 Å, where Nd had 7 S at 2.83 to 3.10 Å and 3 Cu at 3.29 to 3.39 Å (of which 2 Cu are now 3.78 to 3.91 Å away and 2 S are now 3.30 to 3.56 Å away), and lies 0.7 Å off the site, and one S atom has moved 1.2 Å towards the defect's site, and two S have formed a bond of 2.15 Å.", "With the Fermi level less than 0.23 eV below the conduction-band bottom its energy is below zero, so it would form until it had pushed the Fermi level back.", "The level (+1/−1) lies inside r²SCAN's own valence band, and would leave the gap if it moved with that edge to HSE06's. This Mg has no valence electron left to give once the defect's charge is −1, so at +1 the further holes are on the host's atoms. Only the nearest neighbours are listed, so longer bonds may be left out.", "The remaining notes are on the crystal's structure and ground state.", "Learned potentials relaxed some other structures of this formula and put them higher, and DFT didn't calculate them, so one may still be lower."]}, "run_times": {"this_property": ["Our DFT code, r²SCAN single point (16 atoms, 36 k-points): 8 s on 4 vCPUs (AMD EPYC 9R45).", "Our DFT code, HSE06 single point with band energies (16 atoms, 54 k-points, bands at 1 k-point): 3.1 min on 16 vCPUs (AMD EPYC).", "Our DFT code, r²SCAN single point with band energies (16 atoms, 60 k-points, bands at 4 k-points): 22 s on 4 vCPUs (AMD EPYC).", "Our DFT code, r²SCAN DFPT Γ-point phonons, permittivity and Born charges with their ground state (16 atoms, 90 k-points, 384-point k-mesh for the field's response in a reduced basis): 13 min on 16 vCPUs (AMD EPYC).", "pydefect, finite-size charge corrections, 9 runs: 2 to 4 s each on 4 vCPUs (AMD EPYC), summing to 27 s.", "Its runs, timed or not, include those on the perfect crystal, and any on an element, but not those behind its hull of competing phases."]}}